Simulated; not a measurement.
{"formula": "KLiWBr6", "space_group": "P-31c", "property": "Bader charges", "method": {"name": "r²SCAN+U+rVV10 (U = 3 eV on W), with Bader's analysis of the density", "program": "our DFT code", "known_error": "In our tests on over 100 crystals, our DFT code's and VASP's mean charges of an element differed by 0.01 e in the median, and by about 0.3 e at most, in perchlorates, where our DFT code's match a calculation with all the electrons."}, "notes": ["A Bader charge is not an oxidation state: in a salt it's usually smaller, and in an alloy it also counts how the atoms share the space.", "Our own script averages the atoms' charges, and gives any maximum of the density on a bond between two like atoms of a non-metal or metalloid to those atoms.", "The values leave out spin–orbit coupling.", "The remaining notes are on the crystal's structure and ground state.", "The magnetic orders were compared without spin–orbit coupling, which is strong on W, and can change which is lowest.", "r²SCAN+U+rVV10 can choose the wrong magnetic order, or give one to a crystal that really has none."], "caution": "The crystal's structure or ground state is in some doubt; see the notes after the results.", "values": {"mean_charges_e": {"K": 0.85, "Li": 0.91, "W": 1.87, "Br": -0.61}, "mean_basin_volumes_Å3": {"K": 21.8, "Li": 3.8, "W": 14.4, "Br": 39.3}}, "structure": {"cell": {"a": 6.822, "c": 13.981}, "sites": [["K", "2b", 0, 0, 0], ["Li", "2c", "1/3", "2/3", 0.25], ["W", "2d", "2/3", "1/3", 0.25], ["Br", "12i", 0.0173, 0.3714, 0.6445]], "relaxed_in": "r²SCAN+U+rVV10 (U = 3 eV on W)", "starting_structure": "a calculated one from the Alexandria database"}, "ground_state": {"method": "r²SCAN+U+rVV10", "program": "our DFT code", "energy_above_hull_meV_per_atom": 39, "magnetic_order": "ferromagnetic", "kind_of_order_is_decided_in_this_method": false}, "notes_on_the_results": {"notes": ["The basins leave out 2% of the cell, where the density is under 0.001 electrons per bohr³.", "The remaining notes are on the crystal's structure and ground state.", "The magnetic order is undecided, since the lowest states are too close to rank with confidence.", "The gap depends on the order: in r²SCAN+U+rVV10 and on the same k-points, another state, with opposed spins and no net moment, has a gap that is 0.26 eV wider.", "The gap in r²SCAN+U+rVV10 may be too narrow, but a U on Mo or W can also open a gap in a crystal that is really a metal."]}, "run_times": {"this_property": ["Our DFT code, r²SCAN+U+rVV10 single point with Bader charges (18 atoms, 108 k-points, spin-polarised): 37 s on 16 vCPUs (Intel Xeon)."]}}